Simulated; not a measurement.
{"formula": "C22H28MnN6O10S2", "space_group": "P-1", "property": "electric field gradients and quadrupole couplings", "method": {"name": "r²SCAN+rVV10", "program": "dft", "known_error": "In our tests on 74 crystals, none a known magnet or with a U, 83 quadrupole couplings lay typically 10% from the measured ones, but small ones can be far off, and in four salts with nearly degenerate d orbitals Fe's Mössbauer splittings were mostly 1.6 to 3 times too large."}, "notes": ["The gradients are for atoms at rest. Vzz is the tensor's principal value of largest size. A coupling is the size of eQVzz/h, for the isotope's tabulated quadrupole moment Q (Stone, IAEA, INDC(NDS)-0833, 2021). A site's number counts its element's sites in the structure's order.", "The gradients are those of the magnetic state, whose order, uneven filling of the orbitals or slight distortion can give a site a gradient or an asymmetry that the structure's symmetry forbids. Where it makes a site's atoms differ, the largest is given. An NQR line leaves out the hyperfine field of that order, which would split it.", "Our tests had no ²H, and no ¹⁴N in a molecule. Where water or a CH₃, NH₃ or NH₄ group turns, a measured coupling is an average, and can be far smaller.", "The remaining notes are on the crystal's structure and ground state.", "Without a U, the gap in r²SCAN+rVV10 of a compound with moments on an open d shell can be several times too narrow.", "r²SCAN+rVV10 can choose the wrong magnetic order, or give one to a crystal that really has none."], "caution": "Some of these results are doubtful; see the notes after them.", "values": {"sites": {"N1": {"Vzz_1e21_V_per_m2": -7.77, "asymmetry": 0.23, "isotope": "14N", "quadrupole_coupling_size_MHz": 3.84, "highest_NQR_line_MHz": 3.1}, "N2": {"Vzz_1e21_V_per_m2": -8.02, "asymmetry": 0.0, "isotope": "14N", "quadrupole_coupling_size_MHz": 3.96, "highest_NQR_line_MHz": 2.97}, "N3": {"Vzz_1e21_V_per_m2": -9.1, "asymmetry": 0.02, "isotope": "14N", "quadrupole_coupling_size_MHz": 4.5, "highest_NQR_line_MHz": 3.4}, "H1": {"Vzz_1e21_V_per_m2": 2.77, "asymmetry": 0.06, "isotope": "2H", "quadrupole_coupling_size_MHz": 0.191, "highest_NQR_line_MHz": 0.146}, "H2": {"Vzz_1e21_V_per_m2": 3.61, "asymmetry": 0.1, "isotope": "2H", "quadrupole_coupling_size_MHz": 0.25, "highest_NQR_line_MHz": 0.193}, "H3": {"Vzz_1e21_V_per_m2": 2.83, "asymmetry": 0.07, "isotope": "2H", "quadrupole_coupling_size_MHz": 0.196, "highest_NQR_line_MHz": 0.15}, "H4": {"Vzz_1e21_V_per_m2": 3.27, "asymmetry": 0.11, "isotope": "2H", "quadrupole_coupling_size_MHz": 0.226, "highest_NQR_line_MHz": 0.176}, "H5": {"Vzz_1e21_V_per_m2": 2.69, "asymmetry": 0.16, "isotope": "2H", "quadrupole_coupling_size_MHz": 0.186, "highest_NQR_line_MHz": 0.147}, "H6": {"Vzz_1e21_V_per_m2": 3.24, "asymmetry": 0.12, "isotope": "2H", "quadrupole_coupling_size_MHz": 0.224, "highest_NQR_line_MHz": 0.175}, "H7": {"Vzz_1e21_V_per_m2": 2.8, "asymmetry": 0.05, "isotope": "2H", "quadrupole_coupling_size_MHz": 0.194, "highest_NQR_line_MHz": 0.147}, "H8": {"Vzz_1e21_V_per_m2": 2.83, "asymmetry": 0.06, "isotope": "2H", "quadrupole_coupling_size_MHz": 0.196, "highest_NQR_line_MHz": 0.15}, "H9": {"Vzz_1e21_V_per_m2": 2.93, "asymmetry": 0.14, "isotope": "2H", "quadrupole_coupling_size_MHz": 0.202, "highest_NQR_line_MHz": 0.159}, "H10": {"Vzz_1e21_V_per_m2": 2.74, "asymmetry": 0.05, "isotope": "2H", "quadrupole_coupling_size_MHz": 0.19, "highest_NQR_line_MHz": 0.145}, "H11": {"Vzz_1e21_V_per_m2": 3.48, "asymmetry": 0.13, "isotope": "2H", "quadrupole_coupling_size_MHz": 0.24, "highest_NQR_line_MHz": 0.188}, "H12": {"Vzz_1e21_V_per_m2": 2.62, "asymmetry": 0.06, "isotope": "2H", "quadrupole_coupling_size_MHz": 0.181, "highest_NQR_line_MHz": 0.139}, "H13": {"Vzz_1e21_V_per_m2": 2.94, "asymmetry": 0.07, "isotope": "2H", "quadrupole_coupling_size_MHz": 0.203, "highest_NQR_line_MHz": 0.156}, "H14": {"Vzz_1e21_V_per_m2": 2.75, "asymmetry": 0.06, "isotope": "2H", "quadrupole_coupling_size_MHz": 0.19, "highest_NQR_line_MHz": 0.145}, "Mn": {"Vzz_1e21_V_per_m2": -2.63, "asymmetry": 0.77, "Vzz_axis": "towards a neighbouring N", "isotope": "55Mn", "quadrupole_coupling_size_MHz": 21.0, "highest_NQR_line_MHz": 5.76}, "C1": {"Vzz_1e21_V_per_m2": 3.28, "asymmetry": 0.71}, "C2": {"Vzz_1e21_V_per_m2": 3.24, "asymmetry": 0.13}, "C3": {"Vzz_1e21_V_per_m2": 3.99, "asymmetry": 0.09}, "C4": {"Vzz_1e21_V_per_m2": 3.44, "asymmetry": 0.69}, "C5": {"Vzz_1e21_V_per_m2": 2.4, "asymmetry": 0.48}, "C6": {"Vzz_1e21_V_per_m2": 3.85, "asymmetry": 0.56}, "C7": {"Vzz_1e21_V_per_m2": 2.08, "asymmetry": 0.3}, "C8": {"Vzz_1e21_V_per_m2": 3.85, "asymmetry": 0.22}, "C9": {"Vzz_1e21_V_per_m2": 3.41, "asymmetry": 0.48}, "C10": {"Vzz_1e21_V_per_m2": 2.64, "asymmetry": 0.24}, "C11": {"Vzz_1e21_V_per_m2": 2.37, "asymmetry": 0.08}, "O1": {"Vzz_1e21_V_per_m2": -12.7, "asymmetry": 0.86, "isotope": "17O", "quadrupole_coupling_size_MHz": 7.86, "highest_NQR_line_MHz": 2.13}, "O2": {"Vzz_1e21_V_per_m2": -11.8, "asymmetry": 0.79, "isotope": "17O", "quadrupole_coupling_size_MHz": 7.29, "highest_NQR_line_MHz": 1.99}, "O3": {"Vzz_1e21_V_per_m2": -13.5, "asymmetry": 0.73, "isotope": "17O", "quadrupole_coupling_size_MHz": 8.35, "highest_NQR_line_MHz": 2.31}, "O4": {"Vzz_1e21_V_per_m2": -11.9, "asymmetry": 0.59, "isotope": "17O", "quadrupole_coupling_size_MHz": 7.34, "highest_NQR_line_MHz": 2.08}, "O5": {"Vzz_1e21_V_per_m2": -11.8, "asymmetry": 0.72, "isotope": "17O", "quadrupole_coupling_size_MHz": 7.3, "highest_NQR_line_MHz": 2.02}, "S": {"Vzz_1e21_V_per_m2": -21.8, "asymmetry": 0.86, "isotope": "33S", "quadrupole_coupling_size_MHz": 36.6, "highest_NQR_line_MHz": 20.5}}}, "structure": {"cell": {"a": 8.19, "b": 9.073, "c": 9.331, "alpha": 87.88, "beta": 77.31, "gamma": 78.54}, "sites": [["N", "2i", 0.0756, 0.7511, 0.0213], ["N", "2i", 0.2786, 0.6381, 0.387], ["N", "2i", 0.5024, 0.5604, 0.7296], ["H", "2i", 0.0107, 0.4646, 0.2522], ["H", "2i", 0.0728, 0.2257, 0.3543], ["H", "2i", 0.1053, 0.2649, 0.7898], ["H", "2i", 0.1128, 0.7165, 0.5439], ["H", "2i", 0.085, 0.908, 0.7085], ["H", "2i", 0.2319, 0.9814, 0.742], ["H", "2i", 0.267, 0.3344, 0.0797], ["H", "2i", 0.2677, 0.7452, 0.836], ["H", "2i", 0.2831, 0.065, 0.1082], ["H", "2i", 0.2712, 0.8485, 0.2937], ["H", "2i", 0.3483, 0.0036, 0.9395], ["H", "2i", 0.3976, 0.1215, 0.5425], ["H", "2i", 0.4732, 0.2327, 0.906], ["H", "2i", 0.4425, 0.7833, 0.5517], ["Mn", "1a", 0, 0, 0], ["C", "2i", 0.0058, 0.6735, 0.1355], ["C", "2i", 0.0714, 0.5239, 0.1592], ["C", "2i", 0.2145, 0.4509, 0.0607], ["C", "2i", 0.2131, 0.6805, 0.9269], ["C", "2i", 0.2881, 0.5303, 0.941], ["C", "2i", 0.3393, 0.7323, 0.2852], ["C", "2i", 0.3624, 0.4947, 0.373], ["C", "2i", 0.4243, 0.126, 0.3082], ["C", "2i", 0.4399, 0.4646, 0.83], ["C", "2i", 0.4287, 0.1989, 0.4521], ["C", "2i", 0.5184, 0.3131, 0.8264], ["O", "2i", 0.0498, 0.7592, 0.6403], ["O", "2i", 0.107, 0.9923, 0.7628], ["O", "2i", 0.2556, 0.0136, 0.0271], ["O", "2i", 0.2908, 0.155, 0.2592], ["O", "2i", 0.4425, 0.966, 0.7496], ["S", "2i", 0.278, 0.3716, 0.5054]], "relaxed_in": "r²SCAN+rVV10", "starting_structure": "a measured one from the Crystallography Open Database"}, "ground_state": {"method": "r²SCAN+rVV10", "program": "dft", "energy_above_hull_meV_per_atom": 178, "magnetic_order": "ferromagnetic", "kind_of_order_is_decided_in_this_method": false}, "notes_on_the_results": {"notes": ["By Löwdin's projections, Mn's d orbitals hold 5.22 electrons, and dxy + dx²−y² − (dxz + dyz)/2 − dz² is −0.02, with z along the axis of Vzz. These counts move charge from anions to cations, so they compare only between sites with like neighbours, and to about 0.03 electron. A positive imbalance makes Vzz more positive, but uneven p orbitals, which aren't counted, often outweigh it.", "Where the asymmetry is near 1, Vzz's sign and axis say little.", "The remaining notes are on the crystal's structure and ground state.", "Its volume ends 5% smaller than in the measured structure from which it began. The calculation leaves out thermal and zero-point expansion.", "The magnetic order is undecided, since the lowest states are too close to rank with confidence. The spins lie 8.2 Å or more apart and hardly couple, so they would be paramagnetic at all but the lowest temperatures."]}, "run_times": {"this_property": ["r²SCAN+rVV10 single point with electric field gradients (69 atoms, 80 k-points, spin-polarised): 2.4 min on 16 vCPUs (AMD EPYC).", "r²SCAN+rVV10 single point (69 atoms, 80 k-points, spin-polarised): 2.6 min on 16 vCPUs (AMD EPYC).", "Together these used 79 vCPU-minutes."]}}